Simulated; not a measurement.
{"formula": "GaCr2VO6", "space_group": "R3", "property": "effective masses", "method": {"name": "r²SCAN+U without spin–orbit coupling or phonons, as the bare bands' conductivity masses, averaged over each edge's carriers at 300 K", "program": "The DFT code and BoltzTraP2 26.3.1"}, "notes": ["A carrier's mass is the harmonic mean over directions.", "The distance to the next band is the least at one k-point, among the states within 0.1 eV of the edge.", "The moments are held in their order, which a real crystal may have lost at 300 K. Another order, even of nearly the same energy, can halve or double a heavy mass.", "Values are capped at 50 mₑ. A heavier mass is only rough, and the interpolation's noise can make it far too light.", "These masses can depend strongly on the U, and with the same U two codes differed by a quarter in one of our tests. Real carriers in such a crystal may hop as small polarons, which are left out.", "The remaining notes are on the crystal's structure and ground state.", "In our tests on oxides, the gap in r²SCAN with a U missed measured ones by 0.5 eV on average, and was about as often too wide as too narrow.", "r²SCAN+U can choose the wrong magnetic order, or give one to a crystal that really has none."], "caution": "Some of these results are doubtful; see the notes after them.", "values": {"electron_mass_mₑ": 19, "electron_masses_by_direction_mₑ": {"in the ab plane": 14, "along c": "over 50"}, "electron_density_of_states_mass_mₑ": 18, "effective_density_of_conduction_states_at_300_K_per_cm3": 1.9e+21, "distance_to_the_next_conduction_band_of_its_spin_eV": 0.71, "hole_mass_mₑ": "over 50", "hole_masses_by_direction_mₑ": {"in the ab plane": 38, "along c": "over 50"}, "hole_density_of_states_mass_mₑ": 33, "effective_density_of_valence_states_at_300_K_per_cm3": 4.7e+21, "distance_to_the_next_valence_band_of_its_spin_eV": 0.0}, "structure": {"cell": {"a": 4.999, "c": 13.633}, "sites": [["Ga", "3a", 0, 0, 0], ["Cr", "3a", 0, 0, 0.2025], ["Cr", "3a", 0, 0, 0.7049], ["V", "3a", 0, 0, 0.5035], ["O", "9b", 0.0006, 0.3063, 0.6069], ["O", "9b", 0.0331, 0.672, 0.7725]], "relaxed_in": "r²SCAN+U (U = 1 eV on Cr and 1 eV on V)", "starting_structure": "a calculated one from the Alexandria database"}, "ground_state": {"method": "r²SCAN+U", "program": "dft", "energy_above_hull_meV_per_atom": 21, "magnetic_order": "antiferromagnetic"}, "notes_on_the_results": {"notes": ["Electrons: 13.6 mₑ in the ab plane and 83 along c, with a harmonic mean of 18.8. Their density-of-states mass, with all bands and valleys, is 18.0 mₑ. At the edge's own wavevector, the next band of its spin lies 0.95 eV higher. Among the states within 0.1 eV of the edge, that vertical distance falls to about 0.71 eV.", "Holes: 38.2 mₑ in the ab plane and 210 along c, with a harmonic mean of 53. Their density-of-states mass, with all bands and valleys, is 32.5 mₑ. At the edge's own wavevector, the next band of its spin lies 0.17 eV lower. Among the states within 0.1 eV of the edge, that vertical distance falls to zero.", "The gap of these bands, 1.60 eV, is well under HSE06's, 3.07, but HSE06 can overstate the gaps of such compounds, so either may be the nearer.", "The magnetic cell is twice as large as the crystal's primitive cell. That folds the bands, so the next band can be the same one, brought from another wavevector."], "on_the_method": {"known_error": "We have no test on magnets or on bands as narrow as its electrons' and holes', whose masses depend strongly on the functional and the U, and whose real carriers often hop as small polarons."}}, "run_times": {"this_property": ["r²SCAN+U single point with band energies, 5 runs (20 atoms, 256 k-points, spin-polarised): from 15 s (bands at 2 k-points) to 88 s (bands at 320 k-points) on 16 vCPUs, summing to 4.0 min.", "BoltzTraP2, band interpolation and Boltzmann transport (20 atoms, 6 bands, 56 irreducible k-points): 6 s on 4 vCPUs (AMD EPYC).", "Together these used 65 vCPU-minutes."]}}